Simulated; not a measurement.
{"material": "amorphous SiO₂/largely crystalline HfO₂ with an oxide layer of 50% Ca and 50% Y", "family": "dipole layers between amorphous silica and largely crystalline hafnia", "design": {"dopant": "Ca", "codopant": "Y", "share": 50}, "added_cations_1e14_per_cm2": {"Ca": 3.63, "Y": 3.63}, "method": "Learned potentials made this structure. NEP89 quenched the two films, and PET-MAD relaxed them, and then, with every mass set to 25 u, melted the middle of the stack at 5000 K, held it at 3200 K for 4.5 ps, cooled it to 1400 K in 9 ps and then to 100 K, and relaxed it. r²SCAN at 500 eV (PAW, Γ point, dipole correction) then relaxed it for up to 12 steps, towards 0.12 eV/Å. Atoms tagged 0 stayed where the potentials put them, and those tagged 2 moved as one body. The undoped stacks' and crystalline oxides' values were calculated beforehand in the DFT code, with the same PAW files. A threshold shift is the vacuum step of a blank, which is the same stack with a layer of HfO₂, less this stack's.", "check_against_measurements": "This method missed its check: for six elements, differences between mean shifts were 0.32 V off, where 0.25 was allowed and predicting no change gives 0.44. That supports a large change's direction, and not its size. The other quantities are unchecked. No measured shift was compared for Ca. Measured with Y alone, in other stacks: −0.14 V for 0.1 nm of its oxide, and −0.22 V for 0.7 nm (Zheng et al., IEEE Transactions on Electron Devices, 2022).", "limits": "There is no silicon channel, gate metal or fixed charge, and the layer was put at the interface by hand. The potentials have no explicit long-range electrostatics. PET-MAD's energies favour large dipoles more than r²SCAN's do, so it probably exaggerates differences between layers. The slab's free faces can set its gap. The melt's height is fixed by an assumed volume for each oxide, which the added thickness mostly repeats.", "note": "This is one small glass. Its step scatters from glass to glass by 0.6 to 1.2 V, depending on the layer, so only the mean of many is a prediction. A state's shares are as the DFT code divides it among the atoms, and another division would give other shares.", "zero_of_the_shifts": "The blank only adds HfO₂ to HfO₂, which should shift nothing, yet its vacuum step lies 0.26 ± 0.05 V from that of the stack with no layer, for an unknown cause. So the zero of these shifts is unsure by about that much, and those from the blank were mostly more negative than the measured ones.", "threshold_shift_of_all_cells_V": {"mean": -0.735, "standard_error": 0.08, "cells": 128, "mean_from_the_stack_with_no_layer": -0.47}, "r2SCAN": {"vacuum_step_hafnia_less_silica_eV": -1.686, "slab_gap_eV": 4.058, "highest_filled_state_shares": {"Si": 0.0, "O": 0.94, "Hf": 0.03, "Y": 0.02, "Ca": 0.01}, "lowest_empty_state_shares": {"Si": 0.0, "O": 0.4, "Hf": 0.6, "Y": 0.0, "Ca": 0.0}, "threshold_shift_V": -0.406, "largest_force_left_eV_per_angstrom": 0.097, "dopants": {"Ca": {"effective_coordination_number": 4.95, "oxygen_bond_angstrom": 2.362, "share_of_its_oxygens_on_Si": 0.35, "share_of_its_oxygens_on_Hf": 0.65}, "Y": {"effective_coordination_number": 5.13, "oxygen_bond_angstrom": 2.262, "share_of_its_oxygens_on_Si": 0.5, "share_of_its_oxygens_on_Hf": 0.5}}, "Si_O_Si_bridges": 43, "oxygens_on_one_Si": 10, "O_O_bonds": 0}, "structure_from_the_learned_potentials": {"cell_angstrom": [10.5, 10.5, 29.0], "elements": "Si O Si Si Si O O O O Si O O Si O O O O O Si O O Si O O Si Si O Si O Si O O O O Si O O Si O Si O O O Si Si O Si Si Si O Si O O O Si O O O O O O O O Si O O O O O Si O O O Hf Hf Hf Hf Hf Hf O Hf O Hf O O O O O Hf Hf O O O O Hf O O O Hf O O O O O Hf O O O O Hf Hf Hf Hf O O O O O O O O Hf O Hf O O O Hf O O O O Hf O O O O Hf O Hf O O Hf O Y Y O Ca Ca Y Y Ca O O O O O Ca O O O O", "tags": "111101100011101111100011001001100010010001111001001111000110010000110111121221211111212122211222211112121211212212112211112112211122112222221222111111111111111111", "positions_angstrom": [[9.041, 6.897, 12.217], [7.306, 1.855, 12.205], [7.447, 9.2, 11.667], [2.162, 7.032, 9.449], [8.864, 7.868, 6.41], [2.636, 10.302, 15.719], [1.198, 5.75, 9.649], [5.533, 2.681, 6.747], [7.373, 4.471, 6.107], [2.384, 2.802, 8.963], [3.388, 9.355, 12.683], [9.439, 4.326, 10.296], [4.76, 5.575, 11.726], [10.433, 10.126, 8.638], [4.112, 9.523, 10.123], [8.861, 1.342, 9.883], [9.327, 7.278, 10.631], [3.083, 1.528, 9.681], [8.108, 7.455, 9.49], [9.747, 3.645, 5.458], [7.304, 3.575, 8.551], [9.928, 2.061, 5.838], [4.69, 7.253, 11.716], [10.133, 7.528, 13.234], [4.35, 5.27, 8.867], [6.373, 3.944, 7.258], [2.277, 7.822, 10.842], [0.784, 9.171, 7.626], [3.167, 4.187, 8.748], [2.185, 5.102, 13.021], [0.76, 4.929, 12.092], [6.188, 0.344, 5.728], [8.029, 0.079, 7.574], [1.421, 7.861, 8.311], [0.541, 4.549, 10.481], [2.064, 2.247, 7.499], [4.922, 0.519, 8.081], [5.842, 1.07, 12.152], [10.311, 8.581, 6.489], [8.949, 4.845, 6.24], [3.718, 6.763, 8.947], [2.554, 6.351, 13.995], [7.398, 4.656, 15.186], [8.437, 4.622, 9.069], [4.36, 0.537, 9.605], [1.906, 10.106, 6.943], [2.13, 1.106, 6.366], [8.769, 1.326, 11.54], [5.07, 1.144, 6.581], [5.334, 5.141, 7.599], [3.66, 8.531, 11.362], [7.69, 7.853, 12.555], [5.383, 1.267, 10.627], [7.566, 5.936, 9.457], [7.746, 10.481, 5.968], [3.649, 1.097, 5.783], [9.071, 6.394, 5.735], [5.177, 5.046, 10.242], [5.586, 5.026, 12.955], [9.815, 1.931, 7.467], [0.899, 1.515, 5.368], [5.031, 1.617, 13.422], [9.45, 4.824, 7.797], [9.256, 0.728, 8.406], [8.181, 7.773, 7.895], [7.981, 8.925, 5.528], [10.435, 5.791, 15.245], [9.8, 2.184, 12.409], [8.751, 1.072, 5.251], [9.976, 7.346, 14.853], [7.228, 8.667, 10.136], [1.167, 3.158, 9.963], [6.952, 1.046, 18.063], [7.026, 9.145, 23.32], [1.461, 9.205, 16.887], [8.776, 6.561, 22.221], [5.274, 1.309, 22.218], [3.534, 5.28, 19.559], [5.274, 6.558, 22.222], [6.178, 9.959, 12.314], [6.88, 5.057, 19.556], [8.808, 0.99, 19.899], [8.801, 2.058, 17.489], [2.032, 9.416, 18.865], [1.773, 10.44, 23.689], [1.795, 6.359, 20.085], [0.029, 5.152, 21.742], [10.137, 6.046, 17.948], [0.026, 9.147, 23.321], [1.774, 6.559, 22.225], [0.022, 10.401, 21.737], [1.62, 1.082, 20.12], [7.601, 3.682, 18.087], [3.523, 10.396, 21.734], [0.025, 3.895, 23.323], [7.026, 2.422, 21.931], [1.773, 2.746, 23.746], [7.282, 6.219, 17.93], [8.66, 5.163, 16.582], [5.074, 9.227, 19.24], [0.204, 8.635, 15.425], [8.776, 7.996, 23.748], [9.562, 3.421, 16.137], [5.274, 10.437, 23.691], [6.961, 10.164, 19.568], [0.026, 7.678, 21.931], [3.704, 5.667, 17.679], [3.517, 1.434, 18.257], [8.773, 10.438, 23.695], [3.552, 10.43, 19.644], [8.776, 1.31, 22.22], [3.525, 9.145, 23.319], [10.415, 10.255, 19.598], [1.775, 7.999, 23.749], [5.361, 1.121, 20.106], [7.309, 8.875, 17.943], [7.027, 10.395, 21.735], [3.524, 7.671, 21.933], [5.339, 6.35, 20.026], [8.764, 6.057, 20.102], [2.539, 7.647, 16.473], [5.366, 2.292, 18.164], [0.024, 2.429, 21.928], [1.537, 2.377, 18.344], [8.714, 8.936, 20.115], [7.026, 7.672, 21.932], [8.772, 5.187, 23.692], [8.77, 7.644, 18.599], [10.208, 3.322, 18.784], [10.206, 8.88, 18.062], [5.275, 2.745, 23.745], [3.521, 5.144, 21.739], [0.221, 5.067, 19.628], [2.076, 3.27, 16.706], [7.022, 5.146, 21.737], [3.524, 2.422, 21.931], [5.273, 5.187, 23.695], [3.524, 3.894, 23.322], [8.776, 2.746, 23.748], [1.772, 1.311, 22.217], [0.103, 0.924, 17.792], [5.275, 7.996, 23.746], [7.025, 3.893, 23.32], [1.775, 5.188, 23.702], [2.108, 5.422, 16.085], [6.578, 2.723, 14.65], [5.12, 2.61, 16.223], [5.213, 7.548, 17.648], [7.408, 9.519, 15.804], [3.513, 8.489, 14.607], [9.974, 3.886, 13.751], [6.654, 6.505, 14.146], [7.954, 1.35, 15.726], [3.233, 4.969, 11.821], [1.876, 3.902, 14.086], [8.715, 10.2, 11.828], [8.481, 7.276, 15.565], [3.169, 1.946, 15.1], [8.676, 5.451, 12.78], [5.19, 3.874, 19.387], [5.52, 8.185, 15.406], [2.041, 3.907, 19.556]]}, "structure_after_r2SCAN": {"cell_angstrom": [10.5, 10.5, 29.0], "elements": "Si O Si Si Si O O O O Si O O Si O O O O O Si O O Si O O Si Si O Si O Si O O O O Si O O Si O Si O O O Si Si O Si Si Si O Si O O O Si O O O O O O O O Si O O O O O Si O O O Hf Hf Hf Hf Hf Hf O Hf O Hf O O O O O Hf Hf O O O O Hf O O O Hf O O O O O Hf O O O O Hf Hf Hf Hf O O O O O O O O Hf O Hf O O O Hf O O O O Hf O O O O Hf O Hf O O Hf O Y Y O Ca Ca Y Y Ca O O O O O Ca O O O O", "tags": "111101100011101111100011001001100010010001111001001111000110010000110111121221211111212122211222211112121211212212112211112112211122112222221222111111111111111111", "positions_angstrom": [[9.092, 6.909, 12.131], [7.318, 1.846, 12.16], [7.483, 9.209, 11.641], [2.156, 7.015, 9.431], [8.864, 7.868, 6.41], [2.728, 10.319, 15.543], [1.184, 5.737, 9.583], [5.533, 2.681, 6.747], [7.373, 4.471, 6.107], [2.384, 2.802, 8.963], [3.418, 9.418, 12.573], [9.431, 4.317, 10.277], [4.771, 5.556, 11.694], [10.433, 10.126, 8.638], [4.1, 9.477, 10.04], [8.845, 1.351, 9.86], [9.355, 7.306, 10.551], [3.096, 1.533, 9.691], [8.096, 7.459, 9.47], [9.747, 3.645, 5.458], [7.304, 3.575, 8.551], [9.928, 2.061, 5.838], [4.694, 7.238, 11.718], [10.216, 7.536, 13.098], [4.35, 5.27, 8.867], [6.373, 3.944, 7.258], [2.28, 7.778, 10.839], [0.784, 9.171, 7.626], [3.167, 4.187, 8.748], [2.194, 5.103, 12.913], [0.768, 4.962, 12.012], [6.188, 0.344, 5.728], [8.029, 0.079, 7.574], [1.421, 7.861, 8.311], [0.529, 4.546, 10.424], [2.064, 2.247, 7.499], [4.922, 0.519, 8.081], [5.862, 1.043, 12.101], [10.311, 8.581, 6.489], [8.949, 4.845, 6.24], [3.718, 6.763, 8.947], [2.588, 6.355, 13.868], [7.498, 4.673, 15.017], [8.428, 4.628, 9.061], [4.346, 0.51, 9.583], [1.906, 10.106, 6.943], [2.13, 1.106, 6.366], [8.788, 1.331, 11.507], [5.07, 1.144, 6.581], [5.334, 5.141, 7.599], [3.666, 8.515, 11.303], [7.758, 7.87, 12.519], [5.424, 1.192, 10.575], [7.557, 5.941, 9.457], [7.746, 10.481, 5.968], [3.649, 1.097, 5.783], [9.071, 6.394, 5.735], [5.215, 5.051, 10.218], [5.582, 4.979, 12.924], [9.815, 1.931, 7.467], [0.899, 1.515, 5.368], [5.021, 1.632, 13.32], [9.45, 4.824, 7.797], [9.256, 0.728, 8.406], [8.181, 7.773, 7.895], [7.981, 8.925, 5.528], [10.491, 5.826, 15.092], [9.834, 2.184, 12.344], [8.751, 1.072, 5.251], [10.03, 7.376, 14.714], [7.216, 8.668, 10.126], [1.156, 3.147, 9.946], [7.009, 1.051, 17.82], [7.094, 9.143, 23.083], [1.516, 9.248, 16.693], [8.844, 6.559, 21.984], [5.342, 1.307, 21.982], [3.604, 5.302, 19.33], [5.342, 6.556, 21.985], [6.227, 9.951, 12.336], [6.941, 5.067, 19.339], [8.867, 1.014, 19.664], [8.865, 2.076, 17.271], [2.093, 9.445, 18.662], [1.841, 10.438, 23.453], [1.864, 6.374, 19.851], [0.097, 5.15, 21.505], [10.217, 6.071, 17.742], [0.093, 9.145, 23.084], [1.842, 6.557, 21.989], [0.089, 10.399, 21.5], [1.686, 1.102, 19.894], [7.667, 3.688, 17.901], [3.591, 10.394, 21.498], [0.093, 3.893, 23.086], [7.094, 2.42, 21.694], [1.84, 2.744, 23.509], [7.336, 6.236, 17.728], [8.726, 5.183, 16.427], [5.137, 9.25, 19.021], [0.229, 8.691, 15.262], [8.844, 7.994, 23.511], [9.659, 3.45, 15.964], [5.342, 10.435, 23.454], [7.023, 10.184, 19.333], [0.094, 7.676, 21.694], [3.79, 5.698, 17.457], [3.587, 1.455, 18.039], [8.841, 10.436, 23.458], [3.619, 10.453, 19.416], [8.844, 1.308, 21.984], [3.593, 9.143, 23.082], [10.479, 10.274, 19.377], [1.842, 7.997, 23.512], [5.434, 1.137, 19.875], [7.377, 8.905, 17.716], [7.095, 10.393, 21.498], [3.592, 7.669, 21.696], [5.405, 6.366, 19.8], [8.83, 6.072, 19.877], [2.574, 7.678, 16.303], [5.438, 2.312, 17.949], [0.092, 2.427, 21.691], [1.603, 2.392, 18.128], [8.764, 8.956, 19.904], [7.094, 7.67, 21.695], [8.84, 5.185, 23.456], [8.828, 7.677, 18.387], [10.275, 3.334, 18.578], [10.284, 8.886, 17.883], [5.343, 2.743, 23.508], [3.589, 5.142, 21.502], [0.291, 5.081, 19.405], [2.158, 3.293, 16.517], [7.09, 5.144, 21.5], [3.592, 2.42, 21.695], [5.341, 5.185, 23.458], [3.591, 3.892, 23.086], [8.844, 2.744, 23.511], [1.84, 1.309, 21.98], [0.166, 0.933, 17.553], [5.343, 7.994, 23.509], [7.093, 3.891, 23.084], [1.842, 5.186, 23.465], [2.148, 5.441, 15.938], [6.596, 2.807, 14.442], [5.172, 2.665, 16.036], [5.29, 7.571, 17.459], [7.437, 9.581, 15.577], [3.581, 8.501, 14.465], [9.991, 3.883, 13.665], [6.692, 6.507, 14.039], [8.003, 1.421, 15.497], [3.249, 4.944, 11.727], [1.886, 3.897, 13.959], [8.747, 10.207, 11.796], [8.536, 7.3, 15.422], [3.212, 1.962, 14.906], [8.7, 5.47, 12.681], [5.247, 3.897, 19.159], [5.582, 8.209, 15.245], [2.116, 3.931, 19.311]]}, "run_times": ["melt and quench of 2 cells with the learned potential PET-MAD, 64 runs (162 atoms): 2,284 to 5,014 s each on 4 vCPUs (AMD EPYC, Intel Xeon).", "r²SCAN relaxation, 128 runs (162 atoms): 101 to 951 s each on 16 vCPUs (AMD EPYC, Intel Xeon).", "HSE06 single point, 4 runs (162 atoms): 421 to 576 s each on 16 vCPUs (AMD EPYC)."]}